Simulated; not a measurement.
{"formula": "Zr4Ta3", "space_group": "P6/mmm", "property": "Bader charges", "method": {"name": "r²SCAN, with Bader's analysis of the density", "program": "our DFT code", "known_error": "In our tests on over 100 crystals, our DFT code's and VASP's mean charges of an element differed by 0.01 e in the median, and by about 0.3 e at most, in perchlorates, where our DFT code's match a calculation with all the electrons."}, "notes": ["Sites are numbered by element in the order of the structure's list, and are given only where an element's atoms differ by 0.05 e or more.", "A Bader charge is not an oxidation state: in a salt it's usually smaller, and in an alloy it also counts how the atoms share the space.", "Our own script averages the atoms' charges, and gives any maximum of the density on a bond between two like atoms of a non-metal or metalloid to those atoms.", "Electrons between the atoms, as in an electride, count as an atom's unless the density has a maximum there.", "The values leave out spin–orbit coupling."], "values": {"mean_charges_e": {"Zr": 0.68, "Ta": -0.9}, "charges_of_unlike_sites_e": {"Zr1": 0.84, "Zr2": 0.51}, "mean_basin_volumes_Å3": {"Zr": 18.9, "Ta": 23.7}}, "structure": {"cell": {"a": 5.469, "c": 5.67}, "sites": [["Zr", "2c", "1/3", "2/3", 0], ["Zr", "2e", 0, 0, 0.234], ["Ta", "3g", 0.5, 0, 0.5]], "relaxed_in": "r²SCAN", "starting_structure": "a calculated one from the Alexandria database"}, "ground_state": {"method": "r²SCAN", "program": "our DFT code", "energy_above_hull_meV_per_atom": 118, "magnetic_order": "none"}, "run_times": {"this_property": ["Our DFT code, r²SCAN single point with Bader charges (7 atoms, 9×9×9 k-mesh): 12 s on 4 vCPUs (AMD EPYC)."]}}